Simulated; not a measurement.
{"formula": "BaAu2SiTe4", "space_group": "I222", "property": "surface energy and band edges", "of": {"face": "(0 1 1)", "terminations": ["Te, with Si at 0.10 Å beneath it as cut", "Au, with Te at 1.08 Å beneath it as cut"]}, "method": {"name": "r²SCAN+rVV10 on a slab", "program": "dft"}, "notes": ["The slab's two sides differ, so its energy and stress are their means, and any pair of numbers is in the order of the terminations.", "The slab is bare and stoichiometric. A learned potential (PET-OMat) chose its cut and starting positions, from which r²SCAN+rVV10 relaxed it, with its middle held.", "The values leave out spin–orbit coupling.", "The remaining notes are on the crystal's structure and ground state.", "The ground state's two gaps alone don't show whether spin–orbit coupling has inverted the bands.", "Without spin–orbit coupling, a narrow gap in r²SCAN+rVV10 of a compound of Sb, Te, Hg or Tl can be too wide as well as too narrow."], "caution": "Some of these results are doubtful; see the notes after them.", "structure": {"cell": {"a": 7.174, "b": 8.279, "c": 8.738}, "sites": [["Ba", "2a", 0, 0, 0], ["Au", "4j", 0, 0.5, 0.1676], ["Si", "2c", 0, 0, 0.5], ["Te", "8k", 0.201, 0.1814, 0.6653]], "relaxed_in": "r²SCAN+rVV10", "starting_structure": "a calculated one from the Open Quantum Materials Database", "slab": {"atoms": 24, "thickness_A": 18.0, "surface_cell": {"a": 7.01, "b": 7.01, "gamma": 118.4}}}, "values": {"mean_surface_energy_J_per_m2": null, "ionisation_energy_eV": null, "electron_affinity_eV": null}, "ground_state": {"method": "r²SCAN+rVV10", "program": "dft", "energy_above_hull_meV_per_atom": 39, "magnetic_order": "none"}, "notes_on_the_results": {"notes": ["More than 3.5 Å below the face, neighbouring atoms move 1.5 Å against each other as the slab relaxes, so it may no longer be a piece of this crystal. So its figures are unreliable, and none is given as a value.", "The cut breaks 4.6 Ba–Te (3.59 to 3.69 Å), 2.3 Au–Te (2.62 Å) and 2.3 Si–Te (2.53 Å) bonds per nm², besides 2.3 Au–Au (2.93 Å) and 2.3 Au–Te (3.34 Å) contacts, for the two new faces together."], "on_the_method": {"known_error": "None applies, since it gives no value."}}, "run_times": {"this_property": ["The learned potential PET-OMat, first guess at the structure, which DFT may not use (8 atoms): 8 s on 4 vCPUs (Intel Xeon).", "The learned potential PET-OMat, screening and relaxations of candidate slabs, 3 runs (at most 128 atoms): from 29 s (1 face) to 5.6 min (12 faces) on 16 vCPUs (AMD EPYC), summing to 7.4 min.", "r²SCAN+rVV10 relaxation in a fixed cell, 7 runs (cell with vacuum): from 29 s (24 atoms, 12 k-points, 4 steps) to 3.1 min (64 atoms, 8 k-points, 7 steps) on 16 vCPUs (AMD EPYC), summing to 8.2 min.", "r²SCAN+rVV10 single point, 13 runs: from 16 s (24 atoms, 16 k-points, cell with vacuum) to 1.8 min (64 atoms, 12 k-points, cell with vacuum) on 16 vCPUs (AMD EPYC), summing to 11 min.", "r²SCAN+rVV10 single point, 5 runs: from 14 s (8 atoms, 128 k-points) to 34 s (24 atoms, 6 k-points, cell with vacuum) on 4 vCPUs (AMD EPYC), summing to 2.0 min.", "r²SCAN+rVV10 single point with band energies, 3 runs (cell with vacuum): from 65 s (40 atoms, 16 k-points, bands at 16 k-points) to 3.4 min (64 atoms, 12 k-points, bands at 17 k-points) on 16 vCPUs (AMD EPYC), summing to 5.8 min.", "r²SCAN+rVV10 single point with band energies (8 atoms, 4×4×4 k-mesh, bands at 1 k-point): 12 s on 4 vCPUs (AMD EPYC).", "HSE06 single point (8 atoms, 4×4×4 k-mesh): 25 s on 16 vCPUs (AMD EPYC).", "HSE06 single point with band energies (8 atoms, 4×4×4 k-mesh, bands at 4 k-points): 59 s on 16 vCPUs (AMD EPYC).", "HSE06 single point, 3 runs (6 k-points, cell with vacuum): from 75 s (24 atoms) to 6.2 min (48 atoms) on 16 vCPUs (AMD EPYC), summing to 8.7 min.", "Together these used 11 vCPU-hours.", "These runs were for 4 cuts of its faces together."]}}